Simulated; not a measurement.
{"formula": "SrSn2Te3", "space_group": "Immm", "property": "spin–orbit splittings at the band edges", "method": {"name": "r²SCAN with spin–orbit coupling", "program": "dft", "known_error": "In our tests on 11 semiconductors with no atom heavier than tellurium, r²SCAN's split-off energies were typically 5% under the measured ones (in Carrier and Wei, arXiv:cond-mat/0403409), while its gaps are usually too narrow, and its spin splittings have had only one test against measurement (Sakano et al., arXiv:1205.3005)."}, "notes": ["The bands, and so the gap, were made self-consistent with spin–orbit coupling, with no atom moved.", "The crystal has an inversion, which with time reversal keeps every level twofold, so no band's spins are split.", "Coordinates of k are in the reciprocal axes of the conventional cell.", "The remaining notes are on the crystal's structure and ground state.", "Without spin–orbit coupling, a narrow gap in r²SCAN+rVV10 of a compound of Sb, Te, Hg or Tl can be too wide as well as too narrow.", "With spin–orbit coupling a gap in r²SCAN+rVV10 is usually too narrow, so it needn't be nearer the real one than the gap without."], "structure": {"cell": {"a": 4.565, "b": 6.447, "c": 13.784}, "sites": [["Sr", "2a", 0, 0, 0], ["Sn", "4i", 0, 0, 0.3347], ["Te", "2d", 0.5, 0, 0.5], ["Te", "4j", 0.5, 0, 0.1741]], "relaxed_in": "r²SCAN+rVV10", "starting_structure": "a calculated one from the Alexandria database"}, "values": {"r²SCAN_gap_without_the_coupling_eV": 0.79, "r²SCAN_gap_with_the_coupling_eV": 0.68, "valence_top_at": "near k = (0, 0.58, 0)", "conduction_bottom_at": "near k = (0, 0.58, 0)", "valence_spin_splitting_meV": 0, "valence_spin_splitting_coefficient_α_eV_Å": 0, "conduction_spin_splitting_meV": 0, "conduction_spin_splitting_coefficient_α_eV_Å": 0}, "ground_state": {"method": "r²SCAN+rVV10", "program": "dft", "energy_above_hull_meV_per_atom": 41, "magnetic_order": "none"}, "notes_on_the_results": {"notes": ["Without the coupling, neither edge is a threefold level that lies clear of the other bands, so no split-off energy is given."]}, "run_times": {"this_property": ["r²SCAN single point, 2 runs (6 atoms): 10 s (48 k-points) and 12 s (192 k-points) on 4 vCPUs (AMD EPYC).", "r²SCAN single point with band energies, 4 runs (6 atoms, 135 k-points): from 10 s (bands at 10 k-points) to 22 s (bands at 116 k-points) on 4 vCPUs (AMD EPYC), summing to 63 s.", "r²SCAN+SOC single point with band energies (6 atoms, 72 k-points, with a search for the band edges over many further k-points): 10 s on 16 vCPUs (AMD EPYC).", "Together these used 8.3 vCPU-minutes."]}}